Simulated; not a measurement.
{"material": "amorphous SiO₂/largely crystalline HfO₂ with an oxide layer of 50% Po and 50% Y, at 3.6×10¹⁴ cations/cm²", "family": "thinner and thicker dipole layers between amorphous silica and largely crystalline hafnia", "design": {"dopant": "Y", "codopant": "Po", "share": 50, "cations": 4}, "added_cations_1e14_per_cm2": {"Po": 1.81, "Y": 1.81}, "method": "Learned potentials made this structure. NEP89 quenched the two films, and PET-MAD relaxed them, and then, with every mass set to 25 u, melted the middle of the stack at 5000 K, held it at 3200 K for 4.5 ps, cooled it to 1400 K in 9 ps and then to 100 K, and relaxed it. r²SCAN at 500 eV (PAW, Γ point, dipole correction) then relaxed it for up to 12 steps, towards 0.12 eV/Å. Atoms tagged 0 stayed where the potentials put them, and those tagged 2 moved as one body. The undoped stacks' and crystalline oxides' values were calculated beforehand in the DFT code, with the same PAW files. A threshold shift is the vacuum step of a blank, which is the same stack with a layer of HfO₂, less this stack's. The blank's layer has as many cations as this one. What HSE06 adds to the blank is taken from a blank with eight. No cell was tested for whether bonds still join the silica to the hafnia.", "check_against_measurements": "At this dose the method failed its check. With La, Al and Y, mean shifts from the blank were 0.165 V off, where predicting no shift gives 0.166, though the three came out in the measured order. From the stack with no layer, which wasn't the check's zero, they were 0.05 V off. The measured values were interpolated or scaled from other doses, and the other elements and quantities are unchecked at this one. No measured shift was compared for Po. Measured with Y alone, in other stacks: −0.14 V for 0.1 nm of its oxide, and −0.22 V for 0.7 nm (Zheng et al., IEEE Transactions on Electron Devices, 2022).", "limits": "There is no silicon channel, gate metal or fixed charge, and the layer was put at the interface by hand. The potentials have no explicit long-range electrostatics. PET-MAD's energies favour large dipoles more than r²SCAN's do, so it probably exaggerates differences between layers. The slab's free faces can set its gap. The melt's height is fixed by an assumed volume for each oxide, which the added thickness mostly repeats.", "note": "This is one small glass. Its step scatters from glass to glass by 0.6 to 1.2 V, depending on the layer, so only the mean of many is a prediction. A state's shares are as the DFT code divides it among the atoms, and another division would give other shares.", "zero_of_the_shifts": "The blank only adds HfO₂ to HfO₂, which should shift nothing, yet its vacuum step lies 0.21 ± 0.05 V from that of the stack with no layer, for an unknown cause. So the zero of these shifts is unsure by about that much, and those from the blank were mostly more negative than the measured ones.", "threshold_shift_of_all_cells_V": {"mean": -0.517, "standard_error": 0.073, "cells": 127, "mean_from_the_stack_with_no_layer": -0.297}, "r2SCAN": {"vacuum_step_hafnia_less_silica_eV": 0.323, "slab_gap_eV": 2.472, "highest_filled_state_shares": {"Si": 0.0, "O": 0.96, "Hf": 0.04, "Y": 0.0, "Po": 0.0}, "lowest_empty_state_shares": {"Si": 0.01, "O": 0.46, "Hf": 0.05, "Y": 0.01, "Po": 0.47}, "threshold_shift_V": -2.487, "largest_force_left_eV_per_angstrom": 0.12, "dopants": {"Po": {"effective_coordination_number": 3.12, "oxygen_bond_angstrom": 2.03, "share_of_its_oxygens_on_Si": 0.0, "share_of_its_oxygens_on_Hf": 0.8}, "Y": {"effective_coordination_number": 4.81, "oxygen_bond_angstrom": 2.229, "share_of_its_oxygens_on_Si": 0.7, "share_of_its_oxygens_on_Hf": 0.4}}, "Si_O_Si_bridges": 42, "oxygens_on_one_Si": 12, "O_O_bonds": 0}, "structure_from_the_learned_potentials": {"cell_angstrom": [10.5, 10.5, 28.0], "elements": "Si Si O O Si O Si O O O O O Si O O O Si O O O O Si O O Si O O O O O Si O O O O O O Si O O Si O O O Si O O O O O O Si O Si O O O Si O Si Si O Si Si Si Si Si O Si O Si O O O O Hf O Hf O O Hf O O Hf Hf Hf O Hf Hf O Hf O O O O O O O O Hf Hf O O O Hf Hf O Hf O O O O O Hf O O Hf Hf O O O Hf O O O O O Hf O O O Hf Hf O O O O Hf Hf Hf O O O O Y O O O O Po O O O Y Po", "tags": "11101100101010010100111100111001100011101110011100100000011110100000011022212222111112112111122221212221221222112112221111211121112221221121212111111111111", "positions_angstrom": [[8.401, 0.652, 14.159], [10.482, 3.65, 11.345], [9.629, 8.132, 9.734], [8.092, 8.083, 7.832], [0.033, 1.964, 8.807], [7.858, 6.648, 11.331], [3.524, 4.917, 7.858], [3.116, 3.634, 6.914], [1.399, 9.409, 9.749], [4.098, 6.416, 5.366], [4.082, 3.66, 11.502], [0.769, 2.7, 5.937], [10.319, 9.607, 9.659], [2.774, 8.664, 6.336], [2.64, 6.227, 7.499], [8.131, 0.851, 12.574], [5.498, 5.743, 5.998], [10.445, 2.289, 10.402], [1.29, 6.825, 5.41], [4.812, 10.078, 5.93], [7.199, 9.233, 11.398], [2.967, 4.744, 10.93], [3.574, 8.056, 13.344], [2.853, 0.62, 11.061], [6.309, 0.128, 6.124], [5.06, 5.32, 7.505], [4.581, 0.572, 14.817], [3.109, 6.213, 11.542], [3.329, 4.651, 9.39], [6.863, 2.955, 7.568], [2.055, 2.389, 6.893], [5.308, 2.38, 9.372], [1.432, 4.335, 11.148], [10.346, 6.828, 7.751], [1.585, 2.335, 8.451], [8.13, 5.674, 8.846], [9.641, 10.269, 11.004], [7.991, 0.148, 11.143], [7.562, 1.772, 14.863], [6.619, 6.899, 5.942], [2.404, 5.345, 16.582], [10.148, 0.375, 8.582], [3.685, 8.688, 10.655], [3.594, 10.123, 8.365], [2.75, 7.057, 6.105], [7.585, 1.096, 9.846], [6.579, 4.356, 10.644], [5.941, 1.957, 11.808], [6.418, 1.572, 5.365], [9.166, 7.465, 5.51], [5.463, 7.213, 11.693], [3.431, 10.082, 6.759], [10.021, 4.987, 6.0], [7.791, 7.989, 6.225], [2.642, 0.963, 6.395], [6.151, 4.342, 5.391], [6.517, 0.387, 7.709], [3.909, 7.6, 11.835], [6.992, 7.668, 13.72], [2.942, 9.936, 9.925], [5.531, 3.109, 10.82], [9.66, 3.036, 7.92], [7.883, 5.284, 10.457], [9.029, 7.041, 8.672], [10.364, 6.546, 6.14], [6.956, 3.012, 5.934], [6.589, 1.735, 8.595], [8.534, 3.008, 5.538], [9.867, 3.431, 6.345], [10.037, 0.456, 14.258], [6.925, 7.754, 12.104], [7.341, 9.453, 5.672], [5.95, 7.45, 22.629], [8.343, 9.199, 20.622], [3.143, 0.449, 22.576], [5.418, 5.366, 18.062], [5.621, 2.2, 20.818], [9.76, 0.446, 21.107], [5.95, 0.45, 22.629], [3.093, 9.201, 20.619], [10.194, 9.092, 15.356], [6.962, 6.417, 17.117], [10.432, 9.758, 17.135], [3.392, 2.19, 18.534], [0.402, 3.453, 17.287], [7.094, 9.199, 22.206], [3.322, 9.704, 16.859], [8.142, 2.321, 18.485], [4.508, 7.45, 21.102], [5.073, 8.15, 16.091], [3.18, 8.274, 15.31], [4.043, 5.323, 16.487], [9.657, 5.165, 16.591], [5.621, 5.699, 20.817], [3.092, 2.201, 20.62], [0.701, 0.446, 22.632], [3.092, 5.703, 20.62], [9.313, 2.377, 16.914], [8.391, 3.95, 22.581], [8.591, 5.705, 18.273], [1.846, 5.697, 22.207], [5.95, 3.951, 22.631], [0.371, 9.198, 20.819], [1.697, 9.585, 14.895], [7.095, 5.699, 22.207], [1.846, 2.197, 22.207], [4.788, 7.301, 18.819], [7.095, 2.198, 22.207], [0.7, 3.948, 22.635], [3.141, 3.949, 22.575], [1.666, 1.828, 17.441], [9.436, 7.405, 19.008], [8.342, 2.201, 20.623], [7.078, 8.108, 15.754], [5.135, 3.193, 14.129], [3.142, 7.45, 22.578], [9.758, 7.447, 21.107], [4.509, 3.95, 21.103], [4.36, 0.466, 18.959], [9.715, 3.984, 18.923], [7.135, 4.337, 18.673], [4.905, 9.143, 18.052], [0.37, 5.697, 20.82], [7.873, 4.932, 14.12], [2.074, 6.89, 16.148], [6.567, 1.569, 17.619], [0.37, 2.198, 20.822], [5.853, 1.988, 15.838], [4.448, 3.83, 18.961], [6.211, 4.003, 16.334], [0.702, 7.447, 22.632], [1.847, 9.196, 22.206], [9.758, 3.947, 21.108], [8.901, 7.915, 16.515], [8.391, 7.45, 22.582], [8.392, 0.448, 22.58], [9.153, 0.572, 19.026], [8.89, 9.22, 18.293], [4.51, 0.451, 21.104], [2.666, 0.851, 15.744], [5.62, 9.2, 20.816], [10.24, 7.266, 14.307], [8.342, 5.702, 20.622], [9.267, 4.586, 10.914], [0.71, 1.058, 12.522], [8.104, 9.711, 14.885], [2.24, 1.612, 13.925], [6.896, 9.262, 17.602], [1.451, 4.384, 15.584], [5.872, 4.996, 14.627], [1.932, 4.703, 17.992], [3.964, 2.201, 16.634], [10.405, 3.044, 12.811], [4.178, 1.493, 12.868], [9.93, 5.292, 14.542]]}, "structure_after_r2SCAN": {"cell_angstrom": [10.5, 10.5, 28.0], "elements": "Si Si O O Si O Si O O O O O Si O O O Si O O O O Si O O Si O O O O O Si O O O O O O Si O O Si O O O Si O O O O O O Si O Si O O O Si O Si Si O Si Si Si Si Si O Si O Si O O O O Hf O Hf O O Hf O O Hf Hf Hf O Hf Hf O Hf O O O O O O O O Hf Hf O O O Hf Hf O Hf O O O O O Hf O O Hf Hf O O O Hf O O O O O Hf O O O Hf Hf O O O O Hf Hf Hf O O O O Y O O O O Po O O O Y Po", "tags": "11101100101010010100111100111001100011101110011100100000011110100000011022212222111112112111122221212221221222112112221111211121112221221121212111111111111", "positions_angstrom": [[8.307, 0.929, 14.104], [10.442, 3.68, 11.32], [9.627, 8.13, 9.728], [8.092, 8.083, 7.832], [0.028, 1.965, 8.801], [7.799, 6.715, 11.278], [3.524, 4.917, 7.858], [3.116, 3.634, 6.914], [1.376, 9.41, 9.659], [4.098, 6.416, 5.366], [4.036, 3.617, 11.438], [0.769, 2.7, 5.937], [10.303, 9.611, 9.618], [2.774, 8.664, 6.336], [2.64, 6.227, 7.499], [8.235, 0.996, 12.478], [5.498, 5.743, 5.998], [10.405, 2.311, 10.385], [1.29, 6.825, 5.41], [4.812, 10.078, 5.93], [7.165, 9.335, 11.338], [2.938, 4.731, 10.918], [3.489, 8.087, 13.309], [2.824, 0.6, 11.022], [6.309, 0.128, 6.124], [5.06, 5.32, 7.505], [4.486, 0.722, 14.763], [3.119, 6.168, 11.589], [3.327, 4.681, 9.384], [6.863, 2.955, 7.568], [2.055, 2.389, 6.893], [5.295, 2.38, 9.344], [1.385, 4.366, 11.07], [10.346, 6.828, 7.751], [1.585, 2.335, 8.451], [8.13, 5.674, 8.846], [9.63, 10.276, 10.954], [8.001, 0.222, 11.103], [7.36, 2.048, 14.643], [6.619, 6.899, 5.942], [2.274, 5.507, 16.399], [10.128, 0.388, 8.546], [3.594, 8.635, 10.608], [3.594, 10.123, 8.365], [2.75, 7.057, 6.105], [7.617, 1.167, 9.805], [6.539, 4.377, 10.638], [5.917, 1.931, 11.764], [6.418, 1.572, 5.365], [9.166, 7.465, 5.51], [5.423, 7.285, 11.66], [3.431, 10.082, 6.759], [10.021, 4.987, 6.0], [7.791, 7.989, 6.225], [2.642, 0.963, 6.395], [6.151, 4.342, 5.391], [6.517, 0.387, 7.709], [3.854, 7.604, 11.823], [6.941, 7.841, 13.643], [2.909, 9.922, 9.899], [5.514, 3.105, 10.798], [9.66, 3.036, 7.92], [7.838, 5.316, 10.456], [9.029, 7.041, 8.672], [10.364, 6.546, 6.14], [6.956, 3.012, 5.934], [6.589, 1.735, 8.595], [8.534, 3.008, 5.538], [9.867, 3.431, 6.345], [9.932, 0.753, 14.322], [6.883, 7.854, 12.036], [7.341, 9.453, 5.672], [5.816, 7.79, 22.38], [8.208, 9.539, 20.373], [3.008, 0.789, 22.328], [5.29, 5.693, 17.886], [5.487, 2.54, 20.569], [9.625, 0.786, 20.858], [5.815, 0.79, 22.381], [2.958, 9.541, 20.371], [10.055, 9.307, 15.236], [6.81, 6.678, 16.864], [10.336, 9.976, 16.991], [3.113, 2.626, 18.303], [0.187, 3.664, 16.995], [6.959, 9.539, 21.958], [3.07, 9.875, 16.733], [7.962, 2.636, 18.276], [4.374, 7.79, 20.854], [4.903, 8.444, 15.956], [2.992, 8.406, 15.253], [3.902, 5.65, 16.26], [9.51, 5.422, 16.327], [5.487, 6.039, 20.568], [2.958, 2.541, 20.371], [0.566, 0.786, 22.384], [2.958, 6.043, 20.372], [9.091, 2.642, 16.654], [8.256, 4.291, 22.332], [8.481, 6.025, 18.032], [1.711, 6.037, 21.959], [5.815, 4.291, 22.382], [0.236, 9.538, 20.571], [1.558, 9.726, 14.669], [6.961, 6.039, 21.959], [1.711, 2.538, 21.959], [4.652, 7.634, 18.618], [6.96, 2.539, 21.959], [0.566, 4.288, 22.387], [3.006, 4.29, 22.327], [1.435, 2.031, 17.173], [9.314, 7.71, 18.787], [8.208, 2.541, 20.374], [6.9, 8.402, 15.641], [4.994, 3.397, 13.954], [3.008, 7.79, 22.33], [9.623, 7.787, 20.859], [4.375, 4.291, 20.854], [4.139, 0.848, 18.706], [9.6, 4.293, 18.646], [7.022, 4.665, 18.455], [4.728, 9.498, 17.91], [0.236, 6.038, 20.572], [7.728, 5.123, 13.953], [1.835, 7.064, 16.12], [6.417, 1.801, 17.447], [0.235, 2.538, 20.574], [5.674, 2.218, 15.7], [4.351, 4.138, 18.72], [6.038, 4.251, 16.183], [0.567, 7.788, 22.384], [1.712, 9.536, 21.958], [9.624, 4.287, 20.86], [8.743, 8.157, 16.365], [8.257, 7.79, 22.333], [8.257, 0.788, 22.331], [9.008, 0.907, 18.778], [8.74, 9.531, 18.128], [4.375, 0.791, 20.856], [2.504, 1.031, 15.648], [5.486, 9.54, 20.568], [10.073, 7.508, 14.106], [8.208, 6.042, 20.374], [9.223, 4.637, 10.936], [0.605, 1.077, 12.53], [7.96, 9.988, 14.785], [2.162, 1.739, 13.798], [6.739, 9.546, 17.461], [1.301, 4.617, 15.373], [5.742, 5.173, 14.455], [1.924, 4.665, 17.763], [3.764, 2.471, 16.425], [10.371, 3.105, 12.786], [4.094, 1.545, 12.79], [9.76, 5.559, 14.311]]}, "run_times": ["melt and quench of 2 cells with the learned potential PET-MAD, 64 runs (155 atoms): 2,011 to 4,575 s each on 4 vCPUs (AMD EPYC, Intel Xeon).", "r²SCAN relaxation, 128 runs (155 atoms): 317 to 1,698 s each on 16 vCPUs (AMD EPYC, Intel Xeon).", "HSE06 single point, 4 runs (155 atoms): 602 to 861 s each on 16 vCPUs (AMD EPYC)."]}